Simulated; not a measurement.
{"material": "amorphous SiO₂/largely crystalline HfO₂ with an oxide layer of 75% Ce and 25% Eu", "family": "dipole layers between amorphous silica and largely crystalline hafnia", "design": {"dopant": "Eu", "codopant": "Ce", "share": 75}, "added_cations_1e14_per_cm2": {"Ce": 5.44, "Eu": 1.81}, "method": "Learned potentials made this structure. NEP89 quenched the two films, and PET-MAD relaxed them, and then, with every mass set to 25 u, melted the middle of the stack at 5000 K, held it at 3200 K for 4.5 ps, cooled it to 1400 K in 9 ps and then to 100 K, and relaxed it. r²SCAN in VASP at 420 eV (PAW, Γ point, dipole correction) then relaxed it for up to 12 steps, towards 0.12 eV/Å. Atoms tagged 0 stayed where the potentials put them, and those tagged 2 moved as one body. A threshold shift is the vacuum step of a blank, which is the same stack with a layer of HfO₂, less this stack's. The learned potential is poor for open 4f shells, so it melted Y in place of Eu, and only the DFT relaxation tells the two apart. There Eu is trivalent, with its 4f electrons held in the core, so their levels are left out of the gap. Our DFT code has no PAW file of Eu, Gd or Yb with 4f in the core, so VASP calculated these cells. The undoped ones are our DFT code's.", "check_against_measurements": "This method missed its check: for six elements, differences between mean shifts were 0.32 V off, where 0.25 was allowed and predicting no change gives 0.44. That supports a large change's direction, and not its size. The other quantities are unchecked. No measured shift was compared for Ce. No measured shift was compared for Eu.", "limits": "There is no silicon channel, gate metal or fixed charge, and the layer was put at the interface by hand. The potentials have no explicit long-range electrostatics. PET-MAD's energies favour large dipoles more than r²SCAN's do, so it probably exaggerates differences between layers. The slab's free faces can set its gap. The melt's height is fixed by an assumed volume for each oxide, which the added thickness mostly repeats.", "note": "This is one small glass. Its step scatters from glass to glass by 0.6 to 1.2 V, depending on the layer, so only the mean of many is a prediction. A state's shares are of its weight inside VASP's PAW spheres, and another division would give other shares.", "zero_of_the_shifts": "The blank only adds HfO₂ to HfO₂, which should shift nothing, yet its vacuum step lies 0.26 ± 0.05 V from that of the stack with no layer, for an unknown cause. So the zero of these shifts is unsure by about that much, and those from the blank were mostly more negative than the measured ones.", "threshold_shift_of_all_cells_V": {"mean": -0.483, "standard_error": 0.062, "cells": 123, "mean_from_the_stack_with_no_layer": -0.203}, "r2SCAN": {"vacuum_step_hafnia_less_silica_eV": -1.29, "slab_gap_eV": 0.855, "highest_filled_state_shares": {"Si": 0.0, "O": 0.81, "Hf": 0.05, "Ce": 0.05, "Eu": 0.1}, "lowest_empty_state_shares": {"Si": 0.0, "O": 0.01, "Hf": 0.0, "Ce": 0.99, "Eu": 0.0}, "threshold_shift_V": 0.13, "largest_force_left_eV_per_angstrom": 0.43, "dopants": {"Ce": {"effective_coordination_number": 5.14, "oxygen_bond_angstrom": 2.249, "share_of_its_oxygens_on_Si": 0.36, "share_of_its_oxygens_on_Hf": 0.57}, "Eu": {"effective_coordination_number": 5.69, "oxygen_bond_angstrom": 2.29, "share_of_its_oxygens_on_Si": 0.36, "share_of_its_oxygens_on_Hf": 0.55}}, "Si_O_Si_bridges": 42, "oxygens_on_one_Si": 13, "O_O_bonds": 0}, "structure_from_the_learned_potentials": {"cell_angstrom": [10.5, 10.5, 30.0], "elements": "Si Si O O Si O Si O Si Si O O O O O O Si O O Si O O Si O O O O O Si O O O O Si O O Si Si O O Si O Si Si O O Si Si O O O O O O Si O O O O O O O Si O O Si O Si Si O O Si O O O O O O Hf O Hf O O O Hf O O O O O O O Hf O O Hf O O O Hf O Hf Hf Hf Hf O Hf O Hf Hf O Hf O O O O O Hf O O Hf Hf O O Hf Hf O O O O O O O O O Hf Hf O O O Hf O Hf Hf O O Ce O O O Ce O O O Ce O O O O Ce Ce O Ce O Eu O Eu", "tags": "01010000111000011101111001001111111001100001110001010110001110011110111022211112211121111122122211112122122121122121211221212111121112221121111211111111111111111111111", "positions_angstrom": [[4.026, 0.804, 6.232], [7.094, 1.428, 11.997], [7.85, 9.579, 5.386], [7.931, 6.777, 10.034], [6.425, 9.243, 6.143], [7.815, 1.216, 8.6], [9.622, 6.257, 6.061], [5.628, 2.714, 8.879], [4.86, 7.609, 11.265], [2.638, 2.715, 10.916], [0.628, 7.841, 18.224], [0.784, 2.546, 5.541], [5.471, 4.987, 5.592], [0.204, 5.222, 5.36], [9.85, 6.064, 7.68], [5.519, 7.567, 9.678], [6.757, 1.873, 9.666], [1.876, 9.747, 9.346], [6.724, 6.075, 7.653], [6.544, 6.418, 9.229], [10.28, 4.574, 9.86], [3.638, 3.897, 10.305], [0.321, 4.528, 11.418], [9.876, 7.841, 5.714], [8.093, 5.905, 5.551], [4.349, 8.561, 12.551], [2.8, 4.302, 5.48], [1.184, 4.244, 7.553], [7.876, 8.149, 10.953], [6.192, 0.761, 10.76], [1.535, 6.352, 9.104], [2.37, 1.79, 9.617], [4.867, 6.885, 15.983], [4.759, 4.05, 9.144], [5.883, 5.02, 9.813], [3.598, 0.368, 7.765], [8.024, 10.09, 8.509], [1.877, 6.852, 10.62], [5.045, 6.167, 12.168], [4.524, 2.376, 6.076], [1.084, 0.961, 5.844], [5.212, 10.276, 5.759], [9.383, 9.387, 5.956], [9.564, 9.97, 12.318], [8.333, 0.535, 12.443], [3.567, 2.302, 12.2], [1.238, 4.073, 5.942], [2.177, 0.593, 8.554], [4.113, 4.438, 7.733], [10.438, 10.114, 13.646], [6.049, 7.687, 5.745], [3.385, 7.28, 10.617], [2.629, 0.649, 5.363], [8.079, 9.402, 9.939], [7.022, 2.766, 18.472], [6.734, 9.429, 7.746], [9.28, 9.691, 7.561], [1.032, 0.646, 7.432], [7.426, 2.738, 10.947], [1.199, 3.15, 11.48], [0.972, 8.105, 11.064], [10.432, 10.447, 5.262], [4.257, 4.004, 6.175], [9.002, 8.448, 12.082], [1.693, 1.896, 13.997], [1.331, 9.659, 10.853], [10.418, 10.446, 11.017], [0.467, 5.274, 8.574], [3.203, 2.421, 13.856], [6.396, 2.048, 13.295], [2.379, 10.29, 11.876], [6.55, 6.152, 6.058], [5.519, 9.77, 23.926], [7.985, 8.351, 22.583], [2.97, 9.894, 24.039], [0.012, 9.575, 16.311], [6.717, 5.138, 13.955], [3.082, 10.087, 20.192], [1.16, 7.855, 15.925], [10.492, 9.922, 24.082], [9.821, 1.348, 23.729], [8.604, 8.553, 18.25], [0.21, 8.324, 22.071], [0.584, 4.632, 18.893], [9.588, 4.685, 23.596], [3.637, 6.373, 20.209], [0.355, 9.86, 20.004], [3.167, 2.883, 20.544], [3.196, 8.14, 18.435], [0.294, 4.666, 21.946], [3.081, 6.552, 23.966], [8.009, 4.499, 22.412], [4.336, 1.139, 19.785], [0.584, 3.01, 23.875], [8.454, 6.377, 24.057], [6.741, 9.956, 22.356], [9.34, 3.488, 15.135], [2.178, 6.336, 16.685], [5.44, 4.958, 21.875], [1.642, 3.048, 17.948], [5.549, 1.295, 22.12], [4.262, 8.379, 20.156], [4.224, 8.234, 23.477], [1.914, 3.006, 22.35], [6.96, 9.724, 18.86], [2.737, 8.261, 22.063], [1.626, 9.957, 22.433], [8.688, 6.435, 20.588], [4.276, 1.048, 23.73], [9.496, 1.039, 20.222], [0.989, 6.752, 20.441], [9.646, 8.026, 23.634], [0.394, 6.437, 23.938], [5.467, 7.981, 21.84], [2.814, 4.799, 22.122], [5.681, 10.053, 20.503], [5.802, 1.738, 24.738], [4.294, 4.428, 20.194], [9.099, 2.786, 20.985], [8.672, 2.957, 24.438], [6.95, 6.326, 22.539], [9.426, 4.571, 20.135], [8.06, 0.867, 23.008], [0.375, 1.779, 19.092], [4.344, 4.935, 23.631], [8.616, 8.79, 16.139], [9.898, 6.947, 15.775], [2.98, 1.544, 18.324], [5.706, 8.081, 18.794], [3.5, 3.012, 23.8], [0.282, 1.093, 22.029], [4.096, 1.325, 14.662], [6.722, 9.367, 16.808], [5.572, 6.764, 23.913], [2.754, 1.143, 22.208], [1.707, 6.461, 22.368], [4.664, 8.604, 16.93], [5.184, 0.238, 18.12], [6.032, 4.29, 24.417], [5.644, 2.969, 19.447], [2.032, 6.371, 18.743], [8.293, 9.798, 20.515], [9.861, 8.072, 19.857], [6.861, 2.804, 23.498], [7.755, 1.314, 18.895], [9.689, 4.719, 12.524], [3.014, 9.738, 13.824], [1.951, 7.977, 14.142], [0.856, 1.468, 16.764], [8.238, 0.303, 15.422], [1.565, 10.259, 18.137], [3.894, 3.899, 14.108], [3.339, 4.582, 18.372], [6.512, 8.134, 11.814], [8.967, 5.343, 14.506], [7.794, 7.667, 14.718], [6.485, 2.635, 16.939], [5.061, 9.428, 15.001], [1.47, 5.662, 11.629], [6.15, 0.895, 15.606], [5.606, 4.194, 12.534], [2.74, 9.366, 16.318], [10.288, 1.388, 15.018], [2.038, 3.674, 16.185], [3.715, 4.922, 16.124], [8.016, 4.004, 18.786], [5.842, 7.472, 13.998]]}, "structure_after_r2SCAN": {"cell_angstrom": [10.5, 10.5, 30.0], "elements": "Si Si O O Si O Si O Si Si O O O O O O Si O O Si O O Si O O O O O Si O O O O Si O O Si Si O O Si O Si Si O O Si Si O O O O O O Si O O O O O O O Si O O Si O Si Si O O Si O O O O O O Hf O Hf O O O Hf O O O O O O O Hf O O Hf O O O Hf O Hf Hf Hf Hf O Hf O Hf Hf O Hf O O O O O Hf O O Hf Hf O O Hf Hf O O O O O O O O O Hf Hf O O O Hf O Hf Hf O O Ce O O O Ce O O O Ce O O O O Ce Ce O Ce O Eu O Eu", "tags": "01010000111000011101111001001111111001100001110001010110001110011110111022211112211121111122122211112122122121122121211221212111121112221121111211111111111111111111111", "positions_angstrom": [[4.026, 0.804, 6.232], [7.101, 1.425, 11.986], [7.85, 9.579, 5.386], [7.927, 6.768, 10.045], [6.425, 9.243, 6.143], [7.815, 1.216, 8.6], [9.622, 6.257, 6.061], [5.628, 2.714, 8.879], [4.86, 7.596, 11.275], [2.66, 2.676, 10.926], [0.674, 7.562, 18.286], [0.784, 2.546, 5.541], [5.471, 4.987, 5.592], [0.204, 5.222, 5.36], [9.85, 6.064, 7.68], [5.515, 7.558, 9.682], [6.757, 1.87, 9.659], [1.878, 9.759, 9.368], [6.724, 6.075, 7.653], [6.544, 6.411, 9.228], [10.314, 4.546, 9.866], [3.667, 3.867, 10.335], [0.359, 4.506, 11.419], [9.876, 7.841, 5.714], [8.093, 5.905, 5.551], [4.344, 8.501, 12.604], [2.8, 4.302, 5.48], [1.184, 4.244, 7.553], [7.874, 8.151, 10.949], [6.185, 0.761, 10.757], [1.545, 6.349, 9.093], [2.357, 1.8, 9.61], [4.916, 6.716, 16.047], [4.756, 4.046, 9.142], [5.877, 5.015, 9.811], [3.598, 0.368, 7.765], [8.024, 10.09, 8.509], [1.88, 6.852, 10.605], [5.045, 6.123, 12.141], [4.524, 2.376, 6.076], [1.084, 0.961, 5.844], [5.212, 10.276, 5.759], [9.383, 9.387, 5.956], [9.557, 9.955, 12.34], [8.314, 0.514, 12.463], [3.61, 2.208, 12.177], [1.238, 4.073, 5.942], [2.177, 0.593, 8.554], [4.113, 4.438, 7.733], [10.417, 10.084, 13.684], [6.049, 7.687, 5.745], [3.378, 7.314, 10.624], [2.629, 0.649, 5.363], [8.086, 9.403, 9.94], [7.031, 2.518, 18.58], [6.734, 9.429, 7.746], [9.28, 9.691, 7.561], [1.032, 0.646, 7.432], [7.448, 2.726, 10.933], [1.245, 3.135, 11.534], [0.938, 8.082, 11.042], [10.432, 10.447, 5.262], [4.257, 4.004, 6.175], [8.992, 8.44, 12.091], [1.79, 1.713, 14.036], [1.325, 9.638, 10.869], [10.421, 10.445, 11.051], [0.467, 5.274, 8.574], [3.285, 2.264, 13.844], [6.4, 2.072, 13.27], [2.371, 10.211, 11.93], [6.55, 6.152, 6.058], [5.546, 9.48, 23.97], [8.012, 8.06, 22.627], [2.997, 9.603, 24.083], [0.104, 9.324, 16.37], [6.755, 5.07, 13.904], [3.14, 9.801, 20.227], [1.233, 7.61, 16.034], [10.52, 9.631, 24.126], [9.848, 1.057, 23.773], [8.692, 8.376, 18.292], [0.247, 8.025, 22.13], [0.623, 4.352, 18.974], [9.615, 4.394, 23.64], [3.673, 6.103, 20.28], [0.401, 9.579, 20.095], [3.176, 2.59, 20.611], [3.253, 7.852, 18.492], [0.329, 4.402, 22.003], [3.108, 6.261, 24.011], [8.036, 4.209, 22.456], [4.359, 0.855, 19.851], [0.612, 2.72, 23.92], [8.481, 6.086, 24.101], [6.768, 9.665, 22.4], [9.355, 3.362, 15.106], [2.228, 6.058, 16.768], [5.468, 4.67, 21.931], [1.689, 2.783, 18.044], [5.576, 1.004, 22.164], [4.31, 8.097, 20.204], [4.251, 7.943, 23.521], [1.941, 2.716, 22.394], [7.018, 9.474, 18.917], [2.764, 7.97, 22.107], [1.653, 9.666, 22.477], [8.737, 6.169, 20.638], [4.303, 0.757, 23.774], [9.538, 0.761, 20.307], [1.016, 6.468, 20.492], [9.673, 7.736, 23.678], [0.421, 6.146, 23.982], [5.493, 7.705, 21.893], [2.842, 4.508, 22.166], [5.723, 9.777, 20.543], [5.829, 1.447, 24.782], [4.29, 4.147, 20.29], [9.174, 2.511, 21.065], [8.699, 2.666, 24.482], [6.977, 6.035, 22.584], [9.478, 4.303, 20.22], [8.087, 0.576, 23.052], [0.423, 1.494, 19.182], [4.371, 4.644, 23.675], [8.704, 8.634, 16.185], [9.945, 6.753, 15.824], [3.021, 1.279, 18.394], [5.76, 7.844, 18.835], [3.527, 2.721, 23.844], [0.31, 0.794, 22.085], [4.205, 1.179, 14.638], [6.792, 9.14, 16.85], [5.6, 6.473, 23.958], [2.781, 0.852, 22.252], [1.735, 6.17, 22.413], [4.703, 8.404, 17.017], [5.221, -0.029, 18.161], [6.059, 3.999, 24.462], [5.656, 2.696, 19.555], [2.071, 6.108, 18.813], [8.325, 9.532, 20.58], [9.914, 7.806, 19.912], [6.888, 2.514, 23.542], [7.772, 1.063, 18.966], [9.714, 4.68, 12.521], [2.968, 9.61, 13.89], [1.926, 7.819, 14.223], [0.839, 1.265, 16.861], [8.298, 0.144, 15.524], [1.581, 10.018, 18.191], [3.93, 3.76, 14.106], [3.352, 4.306, 18.483], [6.507, 8.142, 11.808], [8.968, 5.293, 14.495], [7.894, 7.526, 14.732], [6.456, 2.453, 17.047], [5.053, 9.289, 15.118], [1.502, 5.644, 11.608], [6.183, 0.68, 15.724], [5.56, 4.119, 12.492], [2.776, 9.121, 16.42], [10.329, 1.353, 15.067], [2.123, 3.388, 16.28], [3.843, 4.662, 16.204], [8.038, 3.741, 18.904], [5.858, 7.357, 14.04]]}, "run_times": ["melt and quench of 2 cells with the learned potential PET-MAD, 64 runs (167 atoms): 2,068 to 5,262 s each on 4 vCPUs (AMD EPYC, Intel Xeon).", "r²SCAN relaxation in VASP, 128 runs (167 atoms): 1,281 to 13,931 s each on 16 vCPUs (AMD EPYC, Intel Xeon).", "HSE06 single point in VASP, 4 runs (167 atoms): 1,666 to 3,541 s each on 16 vCPUs (AMD EPYC, Intel Xeon)."]}